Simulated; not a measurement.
{"formula": "BaHoAgSe3", "space_group": "Cmcm", "property": "band gap", "method": {"name": "HSE06, without phonons or spin–orbit coupling", "program": "our DFT code", "known_error": "In our tests on 80 compounds of Cu or Ag, HSE06 missed the measured gap by 0.35 eV on average, and was usually too narrow."}, "notes": ["Real 4f levels can lie within the gap, and absorb light below it.", "Coordinates of k are in the reciprocal axes of the conventional cell.", "The remaining notes are on the crystal's structure and ground state.", "Ho is calculated as trivalent, with its 4f electrons held in the core, so their moment and levels are left out. Its PAW file is pslibrary's, regenerated with an added f projector that was set by agreement with VASP."], "values": {"band_gap_eV": 2.03, "gap_type": "indirect", "valence_top_at": "Γ", "conduction_bottom_at": "zone-boundary point k = (0, 1, 0)", "least_direct_gap_eV": 2.34, "least_direct_gap_at": "zone-boundary point k = (0, 1, 0)"}, "structure": {"cell": {"a": 4.234, "b": 14.089, "c": 10.624}, "sites": [["Ag", "4c", 0, 0.468, 0.25], ["Ba", "4c", 0, 0.7505, 0.25], ["Ho", "4a", 0, 0, 0], ["Se", "4c", 0, 0.0784, 0.25], ["Se", "8f", 0, 0.3637, 0.0481]], "relaxed_in": "r²SCAN+rVV10", "starting_structure": "a calculated one, made by putting other elements into a structure from the Materials Project or the Crystallography Open Database and relaxing it with the learned potential PET-OMat"}, "ground_state": {"method": "r²SCAN+rVV10", "program": "our DFT code", "energy_above_hull_meV_per_atom": 0, "band_gap_eV": 1.58, "magnetic_order_without_4f_moments": "none"}, "run_times": {"this_property": ["Our DFT code, HSE06 single point (12 atoms, 48 k-points): 56 s on 16 vCPUs (AMD EPYC 9R45)."]}}